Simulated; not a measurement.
{"formula": "La2Fe2Si2C", "space_group": "C2/m", "property": "relaxed structure and formation energy", "method": {"name": "r²SCAN", "program": "dft", "known_error": "On magnetic metals in our tests, it missed measured formation enthalpies by 0.08 eV per atom and volumes by 2% on average. Its competing phases and elements may have used any of our builds. Put on one zero, their energies agreed within 0.13 meV per atom in nine of ten, but about one magnetic run in fifty ended in another state."}, "notes": ["A learned potential took the relaxation's first steps, and DFT finished it. No distortion of lower symmetry was looked for, except any that an order of spins or orbitals brings, so the crystal may be unstable against one.", "The hull is built from a list of measured and predicted phases of these elements, in the same method. Most of those were relaxed by a learned potential and then loosely by DFT, which in a few left the potential's cell as it was.", "In our tests the cohesive energies of 22 transition metals missed by 0.4 eV per atom on average, and a compound carries its elements' errors in proportion.", "Our list of phases has no other structure of this formula, so none was compared.", "The relaxed crystal is itself among the listed phases, one from the Materials Project.", "r²SCAN puts the magnetic metals Cr, Fe and Co too low in energy beside many of their compounds, so one that has been made can seem unstable, most of all where that element is among its competing phases. In our tests, the formation energies of CoSb, Co₂P, Zr₂Co, HfCo₂, FeGe, FeSi and Cr₃Si lay about 0.1 to 0.2 eV per atom above measured ones, but those of Pt's alloys with Cr or Fe (CrPt₃, FePt, FePt₃ and Fe₃Pt) lay about as far below.", "r²SCAN can give a metal moments that are too large, or that the real one lacks, and can choose the wrong order."], "caution": "Some of these results are doubtful; see the notes after them.", "structure": {"cell": {"a": 11.236, "b": 4.085, "c": 7.198, "beta": 128.99}, "sites": [["La", "4i", 0.4443, 0, 0.7014], ["Fe", "4i", 0.19, 0, 0.0863], ["Si", "4i", 0.1864, 0, 0.7555], ["C", "2a", 0, 0, 0]], "relaxed_in": "r²SCAN", "before_relaxation": {"source": "a calculated one from the Materials Project", "space_group": "C2/m", "cell": {"a": 10.928, "b": 3.996, "c": 7.107, "beta": 126.97}, "sites": [["La", "4i", 0.4455, 0, 0.6974], ["Fe", "4i", 0.1886, 0, 0.0777], ["Si", "4i", 0.1933, 0, 0.762], ["C", "2a", 0, 0, 0]]}}, "values": {"formation_energy_eV_per_atom": -0.513, "energy_above_hull_meV_per_atom": 0, "cohesive_energy_eV_per_atom": 5.39, "band_gap_eV": 0.0, "states_at_fermi_level_per_eV_per_atom": 0.23, "unenhanced_sommerfeld_coefficient_mJ_per_K2_per_mol_of_atoms": 0.55, "density_g_per_cm3": 5.92, "volume_Å3_per_atom": 18.34, "magnetic_order": "antiferromagnetic", "kind_of_order_is_decided_in_this_method": true, "net_moment_μB_per_formula_unit": 0.0, "dimensions_of_bonding": 3, "is_polar": false, "nearest_neighbours_Å": {"Fe–C": 1.81, "Fe–Si": 2.33, "La–C": 2.74}, "neighbours": {"La": "2 C at 2.74 Å (97° apart), 6 Fe at 3.14 to 3.44 Å, 6 Si at 3.16 to 3.48 Å and 4 La (1 at 3.64, 1 at 3.81 and 2 at 3.96 Å)", "Fe": "1 C at 1.81 Å, 3 Si (2 at 2.33 and 1 at 2.36 Å), 2 Fe at 3.11 Å and 6 La at 3.14 to 3.44 Å", "Si": "3 Fe (2 at 2.33 and 1 at 2.36 Å) and 5 La (1 at 3.16, 2 at 3.22 and 2 at 3.33 Å) [1 more La at 3.48 Å]", "C": "2 Fe at 1.81 Å (180° apart) and 4 La at 2.74 Å [CFe₂La₄ octahedron, angles 83 to 97°]"}, "shortest_distances_of_other_pairs_Å": {"Si–Si": 3.42}, "lowest_mixture_of_other_formulas": [{"formula": "LaFe3Si2", "space_group": "P6_3/mmc", "share_of_atoms": 0.429, "formation_energy_eV_per_atom": -0.456, "structure_is_from": "Alexandria"}, {"formula": "LaSi", "space_group": "Cmcm", "share_of_atoms": 0.286, "formation_energy_eV_per_atom": -0.809, "structure_is_from": "the Materials Project"}, {"formula": "LaC2", "space_group": "I4/mmm", "share_of_atoms": 0.214, "formation_energy_eV_per_atom": -0.322, "structure_is_from": "the Materials Project"}, {"formula": "Fe", "share_of_atoms": 0.071}], "energy_above_that_mixture_meV_per_atom": -18}, "notes_on_the_results": {"notes": ["The states at the Fermi level are averaged over about 0.1 eV. Its bands overlap so little that this average may be what gives it most of them, so they and the Sommerfeld coefficient are only rough.", "The formation energy is relative to double hcp La, ferromagnetic bcc Fe, diamond Si and graphite.", "In its magnetic order, a distortion strains the crystal by up to 0.6% and shifts atoms by up to 0.04 Å, which is averaged out in the structure that is given.", "It has no gap, as the valence and conduction bands overlap, by at least 0.16 eV."]}, "run_times": {"relaxation_and_ground_state": ["r²SCAN single point, 5 runs (7 atoms): from 12 s (72 k-points, spin-polarised) to 18 s (80 k-points, spin-polarised) on 4 vCPUs (AMD EPYC), summing to 70 s.", "r²SCAN single point, 34 runs: from 10 s (7 atoms, 360 k-points, spin-polarised, light settings) to 2.1 min (28 atoms, 240 k-points, spin-polarised) on 16 vCPUs (AMD EPYC), summing to 12 min.", "r²SCAN relaxation, 9 runs: from 14 s (7 atoms, 360 k-points, 6 steps) to 71 s (28 atoms, 90 k-points, spin-polarised, 7 steps) on 16 vCPUs (AMD EPYC), summing to 5.7 min.", "r²SCAN single point with band energies, 3 runs (14 atoms, 480 k-points, spin-polarised): from 48 s (bands at 60 k-points) to 94 s (bands at 480 k-points) on 16 vCPUs (AMD EPYC), summing to 3.3 min.", "Together these used 5.7 vCPU-hours."]}}